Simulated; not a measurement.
{"formula": "AgP15", "space_group": "P-1", "property": "dielectric response", "method": {"name": "r²SCAN perturbation theory for the field, and r²SCAN+rVV10 finite displacements for the vibrations, at 0 K", "program": "dft", "known_error": "In our tests against measurements, in r²SCAN, electronic permittivities over 5, in transition metals' compounds, were typically 16% too high (12 crystals), and static ones under 20 in those compounds were 13% off (10, mostly measured at room temperature)."}, "notes": ["In our tests on crystals that have gaps under 1.5 eV and no Pb or Bi, the electronic permittivity was up to 40% off.", "The indices and the reflectance, at normal incidence, hold well below the gap and above the vibrations, and the polarisability is by Clausius and Mossotti's relation. A single permittivity is a mean over directions, and the single index and the reflectance follow from the mean electronic permittivity. The principal indices are listed lowest first, and the birefringence is their spread.", "Tensors have x along a and y in the plane of a and b, and a Born tensor is that of the atom at its site's listed position, with a row for each direction of the field. An element's sites are numbered in the structure's order.", "The listed frequencies are harmonic, at Γ and transverse, with each degenerate set given once. Stability away from Γ wasn't calculated.", "The remaining notes are on the crystal's structure and ground state.", "The gap in r²SCAN+rVV10 is typically 20 to 30% too narrow, by our tests."], "caution": "Some of these results are doubtful; see the notes after them.", "values": {"static_permittivity": 10.6, "electronic_permittivity": 10.1, "ionic_permittivity": 0.54, "refractive_index": 3.17, "principal_refractive_indices": [2.856, 3.086, 3.536], "birefringence": 0.68, "reflectance_below_the_gap": 0.271, "electronic_polarisability_Å3_per_formula_unit": 58.2, "static_permittivity_tensor": [[9.78, 1.58, -0.58], [1.58, 12.2, 0.02], [-0.58, 0.02, 9.77]], "electronic_permittivity_tensor": [[9.34, 1.62, -0.57], [1.62, 11.7, 0.2], [-0.57, 0.2, 9.17]], "born_charges_e": [{"site": "Ag", "mean": 0.8, "tensor": [[0.77, 0.07, 0.13], [-0.27, 0.76, 0.2], [0.04, -0.22, 0.87]]}, {"site": "P1", "mean": -0.08, "tensor": [[0.12, -0.08, -0.09], [0.17, -0.61, -0.38], [-0.23, -0.24, 0.25]]}, {"site": "P2", "mean": -0.06, "tensor": [[-0.15, -0.17, -0.08], [0.11, -0.1, 0.06], [-0.16, -0.05, 0.09]]}, {"site": "P3", "mean": 0.05, "tensor": [[0.35, -0.03, 0.29], [-0.12, 0.27, 0.13], [0.33, -0.03, -0.48]]}, {"site": "P4", "mean": 0.15, "tensor": [[0.23, 0.12, 0.2], [0.03, 0.28, -0.2], [-0.11, -0.03, -0.04]]}, {"site": "P5", "mean": 0.07, "tensor": [[-0.16, 0.07, -0.04], [0.02, 0.04, 0.16], [-0.06, 0.12, 0.32]]}, {"site": "P6", "mean": -0.11, "tensor": [[-0.18, 0.21, -0.02], [0.07, -0.17, 0.03], [0.08, -0.11, 0.03]]}, {"site": "P7", "mean": -0.01, "tensor": [[0.22, 0.11, 0.06], [-0.01, 0.18, -0.27], [0.28, -0.14, -0.43]]}, {"site": "P8", "mean": -0.05, "tensor": [[-0.17, 0.09, 0.15], [-0.09, 0.24, -0.08], [0.02, -0.04, -0.2]]}, {"site": "P9", "mean": 0.38, "tensor": [[0.03, -0.29, -0.18], [-0.09, 0.75, 0.46], [0.01, 0.45, 0.37]]}, {"site": "P10", "mean": -0.13, "tensor": [[-0.2, 0.23, -0.08], [-0.01, -0.24, 0.05], [-0.08, 0.16, 0.07]]}, {"site": "P11", "mean": -1.07, "tensor": [[-0.87, -0.65, -0.28], [-0.5, -1.53, -0.09], [0.07, 0.28, -0.81]]}, {"site": "P12", "mean": 0.03, "tensor": [[-0.08, 0.01, -0.1], [0.04, 0.05, 0.04], [-0.05, 0.11, 0.13]]}, {"site": "P13", "mean": 0.21, "tensor": [[0.26, 0.02, -0.03], [0.08, 0.17, 0.05], [-0.08, -0.22, 0.2]]}, {"site": "P14", "mean": -0.07, "tensor": [[0.14, 0.25, 0.18], [0.4, 0, -0.08], [-0.14, 0.06, -0.34]]}, {"site": "P15", "mean": -0.14, "tensor": [[-0.29, 0.03, -0.13], [0.18, -0.09, -0.07], [0.1, -0.09, -0.02]]}], "infrared_active_frequencies_cm-1": [55, 64, 70, 89, 93, 108, 117, 122, 124, 130, 163, 186, 221, 225, 247, 254, 264, 271, 276, 281, 296, 297, 303, 341, 362, 364, 369, 376, 388, 393, 397, 398, 402, 412, 417, 424, 433, 442, 443, 448, 455, 458, 459, 466, 474], "permittivity_that_each_adds": [0.05, 0.18, 0.03, 0.05, 0.02, 0.0, 0.0, 0.01, 0.0, 0.01, 0.0, 0.06, 0.0, 0.0, 0.0, 0.0, 0.03, 0.01, 0.0, 0.0, 0.01, 0.0, 0.01, 0.0, 0.0, 0.0, 0.0, 0.0, 0.0, 0.01, 0.0, 0.0, 0.0, 0.0, 0.0, 0.0, 0.0, 0.0, 0.0, 0.0, 0.0, 0.0, 0.0, 0.0, 0.0], "other_optical_frequencies_cm-1": [44, 54, 66, 69, 75, 78, 87, 100, 108, 115, 122, 125, 130, 165, 191, 219, 221, 244, 256, 269, 271, 280, 285, 293, 297, 301, 339, 362, 363, 370, 375, 387, 391, 396, 398, 405, 413, 416, 425, 434, 441, 445, 447, 456, 457, 461, 465, 475], "highest_polar_longitudinal_frequency_cm-1": 474}, "structure": {"cell": {"a": 6.986, "b": 8.995, "c": 11.19, "alpha": 100.17, "beta": 99.13, "gamma": 106.04}, "sites": [["Ag", "2i", 0.1678, 0.2753, 0.5006], ["P", "2i", 0.0398, 0.8372, 0.3475], ["P", "2i", 0.0568, 0.4526, 0.2275], ["P", "2i", 0.1099, 0.2362, 0.8538], ["P", "2i", 0.1206, 0.6518, 0.6434], ["P", "2i", 0.1682, 0.8271, 0.0722], ["P", "2i", 0.1813, 0.4949, 0.9027], ["P", "2i", 0.1966, 0.0772, 0.1479], ["P", "2i", 0.2447, 0.6856, 0.3464], ["P", "2i", 0.2684, 0.0797, 0.3506], ["P", "2i", 0.2797, 0.8825, 0.7758], ["P", "2i", 0.3668, 0.5487, 0.6286], ["P", "2i", 0.4112, 0.7758, 0.2101], ["P", "2i", 0.4591, 0.5674, 0.8263], ["P", "2i", 0.449, 0.9979, 0.651], ["P", "2i", 0.4857, 0.177, 0.095]], "relaxed_in": "r²SCAN+rVV10", "starting_structure": "a calculated one from the Materials Project"}, "ground_state": {"method": "r²SCAN+rVV10", "program": "dft", "energy_above_hull_meV_per_atom": 6, "magnetic_order": "none"}, "notes_on_the_results": {"notes": ["Light that passes straight through the layers has indices of 2.911 and 3.535, which differ by 0.624. The least direct gap is only 1.33 eV in r²SCAN+rVV10, whose gaps are usually too narrow, so the electronic permittivity and the figures that grow with it may be too large. In our tests r²SCAN's ε∞ was 7% above measurement in GaAs, but 29% in Cu₂O, whose band edge has d states.", "For a field straight across the layers the static permittivity is 9.77. Of the 0.54 that the ions add to the mean permittivity, 0.18 comes from the vibration at 64 cm⁻¹ (kinetic energy 54% P and 46% Ag), 0.06 from that at 186 cm⁻¹ (95% P) and 0.05 from that at 55 cm⁻¹ (67% P and 33% Ag). The polar vibrations' mean frequency, weighted by what each adds and taken over inverse squares, is 81 cm⁻¹.", "The lowest optical vibration's kinetic energy is 74% Ag and 26% P, and the highest one's 100% P.", "The structure's symmetry forbids piezoelectricity."]}, "run_times": {"this_property": ["r²SCAN+rVV10 finite-difference Γ-point phonons with their ground state (32 atoms, 48 k-points): 26 min on 16 vCPUs (Intel Xeon).", "r²SCAN DFPT permittivity and Born charges with their ground state (32 atoms, 48 k-points, further k-points of its own for the field's response): 3.0 min on 16 vCPUs (AMD EPYC).", "Together these used 7.6 vCPU-hours."]}}